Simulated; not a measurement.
{"reaction": "Sc(OAc)3 → Sc(OAc)2 + OAc", "what": "Loss of OAc from tris(acetato)scandium as a radical, in the gas", "ligands": {"OAc": "acetato"}, "about": "Each species is calculated as one uncharged molecule in vacuum, in its lowest form found, whatever its form in a real solid, liquid or vapour. Molecules are chosen to fill series, and some have never been made.", "series": ["Loss of OAc from M(OAc)3 as a radical, in the gas", "Loss of X from ScX3 as a radical, in the gas"], "method": {"program": "The DFT code, in Gaussian basis sets, with all electrons and scalar relativity (X2C).", "structures": "Shapes, conformers and spins were searched with the learned potential OrbMol-v2. The lowest few of each spin were then relaxed in PBE0-D3(BJ), which also gave the harmonic vibrations. That used x2c-TZVPPall on C and H, and the energies' basis on other atoms.", "energies": "Single points on those structures, each with a search for lower electronic states, in x2c-TZVPPall (quadruple zeta from K on) with added diffuse functions, and with no counterpoise correction. Open shells are unrestricted, and so is a singlet where that lowers it. Each species has the spin that is lowest in ωB97M-V, which is the main method. ωB97M(2) is a double hybrid. Its second-order term can fail badly for a partly filled d shell, above all in the first row.", "CCSD(T)": "On restricted Hartree–Fock orbitals, in x2c-TZVPPall, plus MP2's change on going to x2c-QZVPPall with added diffuse functions. Hf to Hg instead have cc-pwCVTZ-PP and cc-pwCVQZ-PP, with core potentials. The valence is correlated, with any shells just under it, and the rest is frozen. It isn't extrapolated to a complete basis. Where CCSD(T)'s reference wasn't Hartree–Fock's lowest determinant, both runs of MP2 kept that reference, by maximum overlap. ", "thermal_terms": "An ideal gas at 1 bar, of rigid rotors with PBE0-D3(BJ)'s unscaled harmonic vibrations. The entropy of modes under about 100 cm⁻¹ is damped by Grimme's formula. Only one conformer counts, so entropies and free energies of floppy molecules are rough. All the methods share these terms, and the spin–orbit shift.", "charges_and_bond_orders": "Intrinsic charges and spin populations come from the DFT code's own form of intrinsic atomic orbitals, and bond orders are Wiberg–Mayer indices in similar orbitals.", "spin_orbit_coupling": "Only degenerate radicals' first-order lowering is counted, from their PBE0 orbitals, or for a free atom from the DFT code's built-in PBE atom."}, "check_against_measurements": "This reaction counts as unchecked, as the check had too few cases like it. On 30 measured transition metals' bond enthalpies (nearly all to F, Cl or methyl, and none of them to Zr or Hf), ωB97M-V is off by a mean of 18 kJ/mol (4.8%), and passes the marks that were set beforehand.", "check_of_the_search": "Of 139 random reactions that were searched again, with 2.5 times the effort and other random starts, 0 of 263 species and 2 of 32 saddles came out over 4 kJ/mol lower. The largest fall in a barrier was 41 kJ/mol (13%). The reaction enthalpies moved by a mean of 0.1 kJ/mol (0.04%). That leaves out 1 whose repeat hadn't ended.", "doubts": ["Some of these results are doubtful; see the notes after them."], "products_less_reactants": {"enthalpy_at_298_K_kJ_per_mol": {"ωB97M-V": 561.9, "PBE0-D3(BJ)": 534.8, "r²SCAN-D4": 528.2, "ωB97M(2)": 568.1, "CCSD(T)": 586.8}, "agreement": "The 5 values agree on its sign. They span 59 kJ/mol, or 10% of ωB97M-V's.", "its_parts_kJ_per_mol": {"ωB97M-V electronic energy": 572.9, "spin–orbit shift": 0.0, "PBE0-D3(BJ) zero-point energy": -12.1, "heating to 298 K": 1.1}, "PBE0-D3(BJ)_entropy_at_298_K_J_per_mol_K": 193, "ωB97M-V_Gibbs_energy_at_1_bar_kJ_per_mol": {"298 K": 504, "500 K": 464, "700 K": 424}, "D3(BJ)_dispersion's_part_of_PBE0's_value_kJ_per_mol": 10.7}, "the_broken_bond_in_PBE0-D3(BJ)": {"ligand": "OAc", "binds": "by 2 of its 2 possible donor atoms", "distances_Å": {"Sc–O": [2.123, 2.125]}, "sum_of_those_bonds'_orders": 0.79, "ligand's_intrinsic_charge_e": -0.52, "ligand's_Bader_charge_e": -0.73, "electronic_energy_to_part_the_unrelaxed_fragments_kJ_per_mol": 592, "their_relaxation_afterwards_kJ_per_mol": {"the rest": -34, "the ligand": -12}}, "ceilings_on_the_rate": {"method": "A rough ceiling, as no path was searched: the equilibrium constant, times the rate at which the two products would rejoin if every collision of hard spheres 5 Å across did so, and at most kT/h. A barrier to rejoining, a change of spin or the need to line up makes the real rate lower, perhaps by powers of ten. It's the forward rate alone, in the high-pressure limit, so a small molecule at a reactor's pressure can be far slower, and a surface far faster. The rates aren't checked against measurements, and an error of 10 kJ/mol changes one 8-fold at 300 °C. The methods share their entropies, whose error can be tenfold too, and isn't in the spread.", "200 °C": {"log10_of_the_rate_per_s": {"ωB97M-V": -42.0, "PBE0-D3(BJ)": -39.0, "r²SCAN-D4": -38.3, "ωB97M(2)": -42.7, "CCSD(T)": -44.8}, "spread_across_methods_in_powers_of_ten": 6.5, "in_ωB97M-V": {"set_by": "the products' parting", "ΔH_kJ_per_mol": 560, "log10_of_the_prefactor_of_exp(−ΔH/RT)_per_s": 19.8}}, "300 °C": {"log10_of_the_rate_per_s": {"ωB97M-V": -31.2, "PBE0-D3(BJ)": -28.8, "r²SCAN-D4": -28.2, "ωB97M(2)": -31.8, "CCSD(T)": -33.5}, "spread_across_methods_in_powers_of_ten": 5.3, "in_ωB97M-V": {"set_by": "the products' parting", "ΔH_kJ_per_mol": 559, "log10_of_the_prefactor_of_exp(−ΔH/RT)_per_s": 19.7}}, "400 °C": {"log10_of_the_rate_per_s": {"ωB97M-V": -23.6, "PBE0-D3(BJ)": -21.5, "r²SCAN-D4": -21.0, "ωB97M(2)": -24.1, "CCSD(T)": -25.6}, "spread_across_methods_in_powers_of_ten": 4.5, "in_ωB97M-V": {"set_by": "the products' parting", "ΔH_kJ_per_mol": 558, "log10_of_the_prefactor_of_exp(−ΔH/RT)_per_s": 19.7}}}, "species": [{"species": "Sc(OAc)3", "name": "tris(acetato)scandium", "formula": "C6H9O6Sc", "spin": "singlet", "starts_relaxed": {"by the learned potential": 32, "by DFT, until clearly higher": 1}, "in_PBE0-D3(BJ)": {"bonds_to_the_centre": [{"ligand": "OAc", "count": 3, "binds": "by 2 of its 2 possible donor atoms", "distances_Å": {"Sc–O": [2.123, 2.125]}, "sum_of_those_bonds'_orders": 0.79, "ligand's_intrinsic_charge_e": -0.52}], "angles_degrees": {"O–Sc–O": [62, 99, 100, 105, 106, 151]}, "centre's_charge_e": {"intrinsic": 1.55, "Bader": 2.18}, "dipole_moment_D": 0.17, "highest_filled_level_eV": -8.57, "orbital_gap_eV": 7.72, "zero_point_energy_kJ_per_mol": 404.9, "entropy_at_298_K_J_per_mol_K": 533, "strongest_harmonic_infrared_bands_[cm⁻¹,km/mol]": [[415, 381], [716, 402], [1445, 201], [1524, 1112], [1587, 585]], "atoms_Å": "Sc 0.000 0.000 0.000; O -1.714 0.874 0.901; C -1.304 2.022 0.549; C -2.105 3.241 0.849; O -0.209 2.111 -0.085; H -2.724 3.462 -0.024; H -2.758 3.070 1.701; H -1.447 4.092 1.017; O 1.260 -0.307 -1.679; C 0.257 -0.688 -2.357; C 0.416 -1.073 -3.787; O -0.882 -0.712 -1.799; H 0.473 -0.158 -4.380; H -0.435 -1.660 -4.124; H 1.350 -1.615 -3.925; O 1.438 -0.160 1.552; C 1.040 -1.341 1.791; C 1.698 -2.160 2.848; O 0.091 -1.817 1.098; H 2.013 -1.525 3.674; H 2.593 -2.613 2.415; H 1.035 -2.952 3.187"}}, {"species": "Sc(OAc)2", "name": "bis(acetato)scandium", "formula": "C4H6O4Sc", "spin": "doublet", "⟨S²⟩_in_ωB97M-V": 0.75, "starts_relaxed": {"by the learned potential": 32, "by DFT, until clearly higher": 1}, "in_PBE0-D3(BJ)": {"bonds_to_the_centre": [{"ligand": "OAc", "count": 2, "binds": "by 2 of its 2 possible donor atoms", "distances_Å": {"Sc–O": [2.134, 2.136]}, "sum_of_those_bonds'_orders": 0.73, "ligand's_intrinsic_charge_e": -0.56}], "angles_degrees": {"O–Sc–O": [62, 117, 119, 177]}, "centre's_charge_e": {"intrinsic": 1.12, "Bader": 1.59}, "centre's_intrinsic_spin_population": 1.01, "dipole_moment_D": 0.13, "highest_filled_level_eV": -4.33, "orbital_gap_eV": 3.39, "zero_point_energy_kJ_per_mol": 267.8, "entropy_at_298_K_J_per_mol_K": 442, "strongest_harmonic_infrared_bands_[cm⁻¹,km/mol]": [[419, 204], [710, 248], [1444, 172], [1513, 685], [1571, 542]], "atoms_Å": "Sc 0.000 0.000 0.000; O -0.319 -1.191 -1.742; C -1.572 -1.098 -1.554; C -2.519 -1.780 -2.483; O -2.013 -0.444 -0.559; H -2.671 -2.800 -2.120; H -2.094 -1.838 -3.482; H -3.481 -1.273 -2.488; O 2.003 0.362 0.632; C 1.554 0.988 1.644; C 2.507 1.576 2.629; O 0.301 1.098 1.810; H 3.052 0.764 3.114; H 1.981 2.165 3.375; H 3.240 2.186 2.102"}}, {"species": "OAc", "name": "the neutral radical of the acetato ligand", "formula": "C2H3O2", "smiles": "CC([O])=O", "spin": "doublet", "⟨S²⟩_in_ωB97M-V": 0.757}], "notes_on_the_results": {"doubts": ["The DFT code warned of OAc in CCSD(T) (other roots, reference not lowest), so that method's value is less sure."]}, "run_times": ["search over shapes, conformers and spins, with the learned potential OrbMol-v2, 3 runs (7 to 22 atoms): 19 to 153 s each on 4 vCPUs (AMD EPYC).", "PBE0-D3(BJ) relaxations and vibrations, in the DFT code (22 atoms): 245 s on 16 vCPUs (AMD EPYC).", "single points in four functionals, with PBE0's charges and bond orders, in the DFT code (22 atoms): 128 s on 16 vCPUs (AMD EPYC).", "PBE0-D3(BJ) relaxations and vibrations, in the DFT code (15 atoms): 548 s on 8 vCPUs (AMD EPYC).", "single points in four functionals, with PBE0's charges and bond orders, in the DFT code (15 atoms): 349 s on 8 vCPUs (AMD EPYC).", "PBE0-D3(BJ) relaxations and vibrations, in the DFT code (7 atoms): 73 s on 4 vCPUs (AMD EPYC).", "single points in four functionals, with PBE0's charges and bond orders, in the DFT code (7 atoms): 21 s on 4 vCPUs (AMD EPYC).", "CCSD(T) in a triple-zeta basis, and MP2 in a quadruple-zeta one, in the DFT code (22 atoms): 38 s on one H200.", "CCSD(T) in a triple-zeta basis, and MP2 in a quadruple-zeta one, in the DFT code, in which at least one calculation stopped for want of memory (15 atoms): 236 s on 16 vCPUs (AMD EPYC).", "CCSD(T) in a triple-zeta basis, and MP2 in a quadruple-zeta one, in the DFT code (15 atoms): 1,617 s on 32 vCPUs (AMD EPYC).", "CCSD(T) in a triple-zeta basis, and MP2 in a quadruple-zeta one, in the DFT code, 2 runs (7 atoms): 58 to 77 s each on 8 vCPUs (AMD EPYC, Intel Xeon).", "PBE0-D3(BJ) single points of the two unrelaxed fragments, in the DFT code (15 atoms): 17 s on 8 vCPUs (AMD EPYC)."]}